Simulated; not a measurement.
{"series": "Ions by the loss of SH from M(SH), in the gas", "what_changes": "the central atom, M", "about": "These values are gathered from the members' own records, and the series may have further members that aren't given here. A pair of members is compared in the methods that have both. The methods disagree on it if two put it in opposite orders, each by more than any stated margin, and it's otherwise too close to tell if one is within that margin. Signs are counted likewise. A percentage is null where the mean size is within the margin. Agreement between methods doesn't show that they're right.", "quantities": [{"quantity": "the threshold at 0 K of dissociative attachment, with the electron on what is lost, in eV", "methods_and_checks": ["A threshold is the least energy that an electron has to bring for the parts at rest, with no barrier or resonance calculated, and a negative one means that the step gives out energy. Single points in PySCF, in a triple-zeta basis with diffuse functions (quadruple zeta for CCSD(T)), on ωB97X-D3(BJ) structures, with a shared spin–orbit shift and, unless the value is vertical, zero-point energy. A member may never have been made. Each ion has the lowest form that any start reached. Other isomers weren't searched for, and may lie lower. Thresholds of attachment aren't checked against measurements."], "members": [{"member": "e⁻ + Mg(SH) → Mg + SH⁻", "ωB97M-V": -0.44, "PBE0-D3(BJ)": -0.1, "r²SCAN-D4": 0.03, "B2GP-PLYP-D3(BJ)": -0.17, "CCSD(T)": -0.28}, {"member": "e⁻ + Sc(SH) → Sc + SH⁻", "note": "The methods disagree on the spin of Sc(SH): the triplet is lower in PBE0-D3(BJ) and r²SCAN-D4, by up to 0.03 eV. The relaxed Sc(SH) is taken as the singlet in every method. In ωB97M-V, Sc(SH) is a mixture of spins (⟨S²⟩ is 0.35, against 0.00 for a pure singlet), and no energy is corrected for that.", "ωB97M-V": 0.93, "PBE0-D3(BJ)": 1.16, "r²SCAN-D4": 1.4, "B2GP-PLYP-D3(BJ)": 0.99, "CCSD(T)": 0.93}, {"member": "e⁻ + Y(SH) → Y + SH⁻", "note": "One determinant may give only part of the spin–orbit lowering of the free Y, so thresholds that produce it may be too high.", "ωB97M-V": 1.58, "PBE0-D3(BJ)": 1.61, "r²SCAN-D4": 1.41, "B2GP-PLYP-D3(BJ)": 1.79, "CCSD(T)": 1.69}, {"member": "e⁻ + La(SH) → La + SH⁻", "note": "In ωB97M-V, La(SH) is a mixture of spins (⟨S²⟩ is 0.26, against 0.00 for a pure singlet), and no energy is corrected for that. In the reference determinant of CCSD(T), La is a mixture of spins (⟨S²⟩ is 1.19, against 0.75 for a pure doublet), which makes CCSD(T) and B2GP-PLYP-D3(BJ) less sure. Its own record has more doubts.", "ωB97M-V": 1.53, "PBE0-D3(BJ)": 1.62, "r²SCAN-D4": 1.57, "B2GP-PLYP-D3(BJ)": 1.73, "CCSD(T)": 1.49}, {"member": "e⁻ + Ti(SH) → Ti + SH⁻", "note": "The methods disagree on the spin of Ti: the quintet is lower in r²SCAN-D4, by up to 0.37 eV. The relaxed Ti is taken as the triplet in every method.", "ωB97M-V": 0.82, "PBE0-D3(BJ)": 1.31, "r²SCAN-D4": 1.7, "B2GP-PLYP-D3(BJ)": 0.86, "CCSD(T)": 0.75}, {"member": "e⁻ + Zr(SH) → Zr + SH⁻", "note": "The doublet of Zr(SH) lies too close to its quartet to be sure of its spin. One determinant may give only part of the spin–orbit lowering of the free Zr, so thresholds that produce it may be too high.", "ωB97M-V": 1.15, "PBE0-D3(BJ)": 1.67, "r²SCAN-D4": 1.67, "B2GP-PLYP-D3(BJ)": 1.28, "CCSD(T)": 1.06}, {"member": "e⁻ + Hf(SH) → Hf + SH⁻", "note": "In the reference determinant of B2GP-PLYP-D3(BJ), Hf(SH) is a mixture of spins (⟨S²⟩ is 0.94, against 0.75 for a pure doublet), which makes B2GP-PLYP-D3(BJ) less sure. One determinant may give only part of the spin–orbit lowering of the free Hf, so thresholds that produce it may be too high.", "ωB97M-V": 1.49, "PBE0-D3(BJ)": 1.6, "r²SCAN-D4": 1.62, "B2GP-PLYP-D3(BJ)": 1.62, "CCSD(T)": 1.56}, {"member": "e⁻ + V(SH) → V + SH⁻", "note": "The methods disagree on the spin of V: the sextet is lower in PBE0-D3(BJ) and r²SCAN-D4, by up to 0.53 eV. The relaxed V is taken as the quartet in every method.", "ωB97M-V": 0.86, "PBE0-D3(BJ)": 1.43, "r²SCAN-D4": 1.61, "B2GP-PLYP-D3(BJ)": 0.8, "CCSD(T)": 0.8}, {"member": "e⁻ + Nb(SH) → Nb + SH⁻", "ωB97M-V": 1.25, "PBE0-D3(BJ)": 1.35, "r²SCAN-D4": 1.34, "B2GP-PLYP-D3(BJ)": 1.46, "CCSD(T)": 1.32}, {"member": "e⁻ + Ta(SH) → Ta + SH⁻", "note": "The methods disagree on the spin of Ta(SH): the quintet is lower in PBE0-D3(BJ), by up to 0.05 eV. The relaxed Ta(SH) is taken as the triplet in every method. In the reference determinant of B2GP-PLYP-D3(BJ), Ta(SH) is a mixture of spins (⟨S²⟩ is 2.32, against 2.00 for a pure triplet), which makes B2GP-PLYP-D3(BJ) less sure. Its own record has more doubts.", "ωB97M-V": 0.92, "PBE0-D3(BJ)": 1.23, "r²SCAN-D4": 1.41, "B2GP-PLYP-D3(BJ)": 1.1, "CCSD(T)": 0.98}, {"member": "e⁻ + Zn(SH) → Zn + SH⁻", "ωB97M-V": -1.06, "PBE0-D3(BJ)": -0.87, "r²SCAN-D4": -0.79, "B2GP-PLYP-D3(BJ)": -0.98, "CCSD(T)": -1.04}, {"member": "e⁻ + B(SH) → B + SH⁻", "ωB97M-V": 1.91, "PBE0-D3(BJ)": 1.92, "r²SCAN-D4": 1.86, "B2GP-PLYP-D3(BJ)": 1.82, "CCSD(T)": 1.82}, {"member": "e⁻ + Al(SH) → Al + SH⁻", "ωB97M-V": 1.71, "PBE0-D3(BJ)": 1.64, "r²SCAN-D4": 1.6, "B2GP-PLYP-D3(BJ)": 1.68, "CCSD(T)": 1.64}, {"member": "e⁻ + Ga(SH) → Ga + SH⁻", "ωB97M-V": 1.27, "PBE0-D3(BJ)": 1.35, "r²SCAN-D4": 1.35, "B2GP-PLYP-D3(BJ)": 1.38, "CCSD(T)": 1.29}, {"member": "e⁻ + In(SH) → In + SH⁻", "ωB97M-V": 0.92, "PBE0-D3(BJ)": 1.0, "r²SCAN-D4": 1.0, "B2GP-PLYP-D3(BJ)": 1.06, "CCSD(T)": 0.94}, {"member": "e⁻ + Ge(SH) → Ge + SH⁻", "note": "One determinant may give only part of the spin–orbit lowering of the free Ge, so thresholds that produce it may be too high.", "ωB97M-V": 1.04, "PBE0-D3(BJ)": 1.19, "r²SCAN-D4": 1.23, "B2GP-PLYP-D3(BJ)": 1.14, "CCSD(T)": 1.02}, {"member": "e⁻ + Sn(SH) → Sn + SH⁻", "note": "One determinant may give only part of the spin–orbit lowering of the free Sn, so thresholds that produce it may be too high.", "ωB97M-V": 0.7, "PBE0-D3(BJ)": 0.83, "r²SCAN-D4": 0.84, "B2GP-PLYP-D3(BJ)": 0.81, "CCSD(T)": 0.68}, {"member": "e⁻ + P(SH) → P + SH⁻", "note": "The singlet of P(SH) lies too close to its triplet to be sure of its spin.", "ωB97M-V": 0.52, "PBE0-D3(BJ)": 0.67, "r²SCAN-D4": 0.64, "B2GP-PLYP-D3(BJ)": 0.48, "CCSD(T)": 0.34}, {"member": "e⁻ + As(SH) → As + SH⁻", "ωB97M-V": 0.24, "PBE0-D3(BJ)": 0.4, "r²SCAN-D4": 0.41, "B2GP-PLYP-D3(BJ)": 0.26, "CCSD(T)": 0.09}, {"member": "e⁻ + Sb(SH) → Sb + SH⁻", "ωB97M-V": 0.12, "PBE0-D3(BJ)": 0.26, "r²SCAN-D4": 0.23, "B2GP-PLYP-D3(BJ)": 0.16, "CCSD(T)": -0.01}, {"member": "e⁻ + Bi(SH) → Bi + SH⁻", "ωB97M-V": 0.04, "PBE0-D3(BJ)": 0.16, "r²SCAN-D4": 0.1, "B2GP-PLYP-D3(BJ)": 0.09, "CCSD(T)": -0.13}, {"member": "e⁻ + Se(SH) → Se + SH⁻", "ωB97M-V": 0.42, "PBE0-D3(BJ)": 0.64, "r²SCAN-D4": 0.65, "B2GP-PLYP-D3(BJ)": 0.45, "CCSD(T)": 0.35}, {"member": "e⁻ + Te(SH) → Te + SH⁻", "ωB97M-V": 0.0, "PBE0-D3(BJ)": 0.2, "r²SCAN-D4": 0.16, "B2GP-PLYP-D3(BJ)": 0.05, "CCSD(T)": -0.06}], "agreement": {"margin": 0.05, "all methods": {"on_each_member's_sign": {"agree": 19, "disagree": 2, "too_close_to_tell": 2}, "on_each_pair's_order": {"agree": 200, "disagree": 34, "too_close_to_tell": 19}}, "PBE0-D3(BJ) against ωB97M-V": {"on_each_member's_sign": {"agree": 21, "disagree": 0, "too_close_to_tell": 2}, "on_each_pair's_order": {"agree": 220, "disagree": 14, "too_close_to_tell": 19}, "mean_difference": 0.189, "mean_absolute_difference_as_percent_of_the_mean_size": 21.5, "mean_absolute_difference_in_changes_between_members_as_percent_of_their_mean_size": 21.2}, "r²SCAN-D4 against ωB97M-V": {"on_each_member's_sign": {"agree": 20, "disagree": 0, "too_close_to_tell": 3}, "on_each_pair's_order": {"agree": 206, "disagree": 28, "too_close_to_tell": 19}, "mean_difference": 0.223, "mean_absolute_difference_as_percent_of_the_mean_size": 27.6, "mean_absolute_difference_in_changes_between_members_as_percent_of_their_mean_size": 34.6}, "B2GP-PLYP-D3(BJ) against ωB97M-V": {"on_each_member's_sign": {"agree": 21, "disagree": 0, "too_close_to_tell": 2}, "on_each_pair's_order": {"agree": 238, "disagree": 1, "too_close_to_tell": 14}, "mean_difference": 0.0843, "mean_absolute_difference_as_percent_of_the_mean_size": 11.4, "mean_absolute_difference_in_changes_between_members_as_percent_of_their_mean_size": 13.1}, "CCSD(T) against ωB97M-V": {"on_each_member's_sign": {"agree": 20, "disagree": 0, "too_close_to_tell": 3}, "on_each_pair's_order": {"agree": 240, "disagree": 0, "too_close_to_tell": 13}, "mean_difference": -0.03, "mean_absolute_difference_as_percent_of_the_mean_size": 8.4, "mean_absolute_difference_in_changes_between_members_as_percent_of_their_mean_size": 12.5}}}, {"quantity": "the threshold at 0 K of dissociative ionisation, in eV", "methods_and_checks": ["A threshold is the least energy that an electron has to bring for the parts at rest, with no barrier or resonance calculated, and a negative one means that the step gives out energy. Single points in PySCF, in a triple-zeta basis with diffuse functions (quadruple zeta for CCSD(T)), on ωB97X-D3(BJ) structures, with a shared spin–orbit shift and, unless the value is vertical, zero-point energy. A member may never have been made. Each ion has the lowest form that any start reached. Other isomers weren't searched for, and may lie lower. The check that follows covers only the members that are marked as within it. On 16 measured thresholds of dissociative ionisation (of halomethanes, three hydrides and three carbonyls), ωB97M-V is off by a mean of 0.25 eV (2.1%), which passes the limit of 3% that was set beforehand, as do its trends."], "members": [{"member": "e⁻ + Mg(SH) → Mg⁺ + SH + 2 e⁻", "ωB97M-V": 9.52, "PBE0-D3(BJ)": 9.66, "r²SCAN-D4": 9.62, "B2GP-PLYP-D3(BJ)": 9.55, "CCSD(T)": 9.59}, {"member": "e⁻ + Sc(SH) → Sc⁺ + SH + 2 e⁻", "note": "The methods disagree on the spin of Sc(SH): the triplet is lower in PBE0-D3(BJ) and r²SCAN-D4, by up to 0.03 eV. The relaxed Sc(SH) is taken as the singlet in every method. In ωB97M-V, Sc(SH) is a mixture of spins (⟨S²⟩ is 0.35, against 0.00 for a pure singlet), and no energy is corrected for that. Its own record has more doubts.", "ωB97M-V": 9.67, "PBE0-D3(BJ)": 9.69, "r²SCAN-D4": 9.73, "B2GP-PLYP-D3(BJ)": 9.63, "CCSD(T)": 9.74}, {"member": "e⁻ + Y(SH) → Y⁺ + SH + 2 e⁻", "note": "The methods disagree on the spin of Y⁺: the triplet is lower in PBE0-D3(BJ) and r²SCAN-D4, by up to 0.10 eV. The relaxed Y⁺ is taken as the singlet in every method. In ωB97M-V, Y⁺ is a mixture of spins (⟨S²⟩ is 0.51, against 0.00 for a pure singlet), and no energy is corrected for that.", "ωB97M-V": 10.02, "PBE0-D3(BJ)": 10.05, "r²SCAN-D4": 9.78, "B2GP-PLYP-D3(BJ)": 10.1, "CCSD(T)": 10.05}, {"member": "e⁻ + La(SH) → La⁺ + SH + 2 e⁻", "note": "In ωB97M-V, La(SH) is a mixture of spins (⟨S²⟩ is 0.26, against 0.00 for a pure singlet), and no energy is corrected for that. One determinant may give only part of the spin–orbit lowering of the free La⁺, so thresholds that produce it may be too high.", "ωB97M-V": 9.29, "PBE0-D3(BJ)": 9.31, "r²SCAN-D4": 9.31, "B2GP-PLYP-D3(BJ)": 9.5, "CCSD(T)": 9.41}, {"member": "e⁻ + Ti(SH) → Ti⁺ + SH + 2 e⁻", "note": "ωB97M-V is 0.40 eV from CCSD(T) for this value, so the main value is unsure.", "ωB97M-V": 9.68, "PBE0-D3(BJ)": 9.92, "r²SCAN-D4": 10.02, "B2GP-PLYP-D3(BJ)": 9.86, "CCSD(T)": 10.08}, {"member": "e⁻ + Zr(SH) → Zr⁺ + SH + 2 e⁻", "note": "The doublet of Zr(SH) lies too close to its quartet to be sure of its spin. One determinant may give only part of the spin–orbit lowering of the free Zr⁺, so thresholds that produce it may be too high.", "ωB97M-V": 9.97, "PBE0-D3(BJ)": 10.18, "r²SCAN-D4": 10.24, "B2GP-PLYP-D3(BJ)": 9.98, "CCSD(T)": 9.94}, {"member": "e⁻ + Hf(SH) → Hf⁺ + SH + 2 e⁻", "note": "In the reference determinant of B2GP-PLYP-D3(BJ), Hf(SH) is a mixture of spins (⟨S²⟩ is 0.94, against 0.75 for a pure doublet), which makes B2GP-PLYP-D3(BJ) less sure. In ωB97M-V, Hf⁺ is a mixture of spins (⟨S²⟩ is 0.91, against 0.75 for a pure doublet), and no energy is corrected for that. Its own record has more doubts.", "ωB97M-V": 10.22, "PBE0-D3(BJ)": 10.36, "r²SCAN-D4": 10.37, "B2GP-PLYP-D3(BJ)": 10.29, "CCSD(T)": 10.24}, {"member": "e⁻ + V(SH) → V⁺ + SH + 2 e⁻", "ωB97M-V": 9.75, "PBE0-D3(BJ)": 9.99, "r²SCAN-D4": 10.19, "B2GP-PLYP-D3(BJ)": 9.66, "CCSD(T)": 9.91}, {"member": "e⁻ + Nb(SH) → Nb⁺ + SH + 2 e⁻", "note": "One determinant may give only part of the spin–orbit lowering of the free Nb⁺, so thresholds that produce it may be too high.", "ωB97M-V": 10.1, "PBE0-D3(BJ)": 10.42, "r²SCAN-D4": 10.62, "B2GP-PLYP-D3(BJ)": 10.3, "CCSD(T)": 10.33}, {"member": "e⁻ + Ta(SH) → Ta⁺ + SH + 2 e⁻", "note": "The methods disagree on the spin of Ta(SH): the quintet is lower in PBE0-D3(BJ), by up to 0.05 eV. The relaxed Ta(SH) is taken as the triplet in every method. In the reference determinant of B2GP-PLYP-D3(BJ), Ta(SH) is a mixture of spins (⟨S²⟩ is 2.32, against 2.00 for a pure triplet), which makes B2GP-PLYP-D3(BJ) less sure. Its own record has more doubts.", "ωB97M-V": 10.9, "PBE0-D3(BJ)": 10.81, "r²SCAN-D4": 10.87, "B2GP-PLYP-D3(BJ)": 10.89, "CCSD(T)": 10.87}, {"member": "e⁻ + Zn(SH) → Zn⁺ + SH + 2 e⁻", "ωB97M-V": 10.64, "PBE0-D3(BJ)": 10.62, "r²SCAN-D4": 10.84, "B2GP-PLYP-D3(BJ)": 10.49, "CCSD(T)": 10.59}, {"member": "e⁻ + B(SH) → B⁺ + SH + 2 e⁻", "ωB97M-V": 12.43, "PBE0-D3(BJ)": 12.76, "r²SCAN-D4": 12.83, "B2GP-PLYP-D3(BJ)": 12.46, "CCSD(T)": 12.3}, {"member": "e⁻ + Al(SH) → Al⁺ + SH + 2 e⁻", "ωB97M-V": 9.63, "PBE0-D3(BJ)": 9.91, "r²SCAN-D4": 9.97, "B2GP-PLYP-D3(BJ)": 9.74, "CCSD(T)": 9.86}, {"member": "e⁻ + Ga(SH) → Ga⁺ + SH + 2 e⁻", "ωB97M-V": 9.45, "PBE0-D3(BJ)": 9.58, "r²SCAN-D4": 9.72, "B2GP-PLYP-D3(BJ)": 9.51, "CCSD(T)": 9.51}, {"member": "e⁻ + In(SH) → In⁺ + SH + 2 e⁻", "ωB97M-V": 8.95, "PBE0-D3(BJ)": 9.02, "r²SCAN-D4": 9.11, "B2GP-PLYP-D3(BJ)": 8.96, "CCSD(T)": 8.94}, {"member": "e⁻ + Ge(SH) → Ge⁺ + SH + 2 e⁻", "ωB97M-V": 10.96, "PBE0-D3(BJ)": 11.21, "r²SCAN-D4": 11.39, "B2GP-PLYP-D3(BJ)": 11.04, "CCSD(T)": 11.06}, {"member": "e⁻ + Sn(SH) → Sn⁺ + SH + 2 e⁻", "ωB97M-V": 10.01, "PBE0-D3(BJ)": 10.17, "r²SCAN-D4": 10.3, "B2GP-PLYP-D3(BJ)": 10.05, "CCSD(T)": 10.07}, {"member": "e⁻ + P(SH) → P⁺ + SH + 2 e⁻", "note": "The singlet of P(SH) lies too close to its triplet to be sure of its spin.", "ωB97M-V": 13.04, "PBE0-D3(BJ)": 13.38, "r²SCAN-D4": 13.47, "B2GP-PLYP-D3(BJ)": 13.0, "CCSD(T)": 13.08}, {"member": "e⁻ + As(SH) → As⁺ + SH + 2 e⁻", "note": "One determinant may give only part of the spin–orbit lowering of the free As⁺, so thresholds that produce it may be too high.", "ωB97M-V": 12.11, "PBE0-D3(BJ)": 12.41, "r²SCAN-D4": 12.58, "B2GP-PLYP-D3(BJ)": 12.12, "CCSD(T)": 12.14}, {"member": "e⁻ + Sb(SH) → Sb⁺ + SH + 2 e⁻", "note": "One determinant may give only part of the spin–orbit lowering of the free Sb⁺, so thresholds that produce it may be too high.", "ωB97M-V": 10.97, "PBE0-D3(BJ)": 11.18, "r²SCAN-D4": 11.3, "B2GP-PLYP-D3(BJ)": 10.95, "CCSD(T)": 10.94}, {"member": "e⁻ + Bi(SH) → Bi⁺ + SH + 2 e⁻", "note": "One determinant may give only part of the spin–orbit lowering of the free Bi⁺, so thresholds that produce it may be too high.", "ωB97M-V": 9.52, "PBE0-D3(BJ)": 9.71, "r²SCAN-D4": 9.79, "B2GP-PLYP-D3(BJ)": 9.5, "CCSD(T)": 9.43}, {"member": "e⁻ + Se(SH) → Se⁺ + SH + 2 e⁻", "ωB97M-V": 12.39, "PBE0-D3(BJ)": 12.56, "r²SCAN-D4": 12.64, "B2GP-PLYP-D3(BJ)": 12.26, "CCSD(T)": 12.19}, {"member": "e⁻ + Te(SH) → Te⁺ + SH + 2 e⁻", "ωB97M-V": 11.26, "PBE0-D3(BJ)": 11.38, "r²SCAN-D4": 11.39, "B2GP-PLYP-D3(BJ)": 11.12, "CCSD(T)": 11.04}], "agreement": {"margin": 0.05, "all methods": {"on_each_member's_sign": {"agree": 23, "disagree": 0}, "on_each_pair's_order": {"agree": 221, "disagree": 12, "too_close_to_tell": 20}}, "PBE0-D3(BJ) against ωB97M-V": {"on_each_member's_sign": {"agree": 23, "disagree": 0}, "on_each_pair's_order": {"agree": 241, "disagree": 1, "too_close_to_tell": 11}, "mean_difference": 0.165, "mean_absolute_difference_as_percent_of_the_mean_size": 1.7, "mean_absolute_difference_in_changes_between_members_as_percent_of_their_mean_size": 11.0}, "r²SCAN-D4 against ωB97M-V": {"on_each_member's_sign": {"agree": 23, "disagree": 0}, "on_each_pair's_order": {"agree": 232, "disagree": 6, "too_close_to_tell": 15}, "mean_difference": 0.243, "mean_absolute_difference_as_percent_of_the_mean_size": 2.6, "mean_absolute_difference_in_changes_between_members_as_percent_of_their_mean_size": 16.5}, "B2GP-PLYP-D3(BJ) against ωB97M-V": {"on_each_member's_sign": {"agree": 23, "disagree": 0}, "on_each_pair's_order": {"agree": 235, "disagree": 2, "too_close_to_tell": 16}, "mean_difference": 0.0209, "mean_absolute_difference_as_percent_of_the_mean_size": 0.7, "mean_absolute_difference_in_changes_between_members_as_percent_of_their_mean_size": 9.0}, "CCSD(T) against ωB97M-V": {"on_each_member's_sign": {"agree": 23, "disagree": 0}, "on_each_pair's_order": {"agree": 233, "disagree": 4, "too_close_to_tell": 16}, "mean_difference": 0.0361, "mean_absolute_difference_as_percent_of_the_mean_size": 1.0, "mean_absolute_difference_in_changes_between_members_as_percent_of_their_mean_size": 12.3}}}, {"quantity": "the threshold at 0 K of dissociative attachment, with the electron on what remains, in eV", "methods_and_checks": ["A threshold is the least energy that an electron has to bring for the parts at rest, with no barrier or resonance calculated, and a negative one means that the step gives out energy. Single points in PySCF, in a triple-zeta basis with diffuse functions (quadruple zeta for CCSD(T)), on ωB97X-D3(BJ) structures, with a shared spin–orbit shift and, unless the value is vertical, zero-point energy. A member may never have been made. Each ion has the lowest form that any start reached. Other isomers weren't searched for, and may lie lower. Thresholds of attachment aren't checked against measurements."], "members": [{"member": "e⁻ + La(SH) → La⁻ + SH", "note": "In ωB97M-V, La(SH) is a mixture of spins (⟨S²⟩ is 0.26, against 0.00 for a pure singlet), and no energy is corrected for that. One determinant may give only part of the spin–orbit lowering of the free La⁻, so thresholds that produce it may be too high.", "ωB97M-V": 3.58, "PBE0-D3(BJ)": 3.4, "r²SCAN-D4": 3.36, "B2GP-PLYP-D3(BJ)": 3.62, "CCSD(T)": 3.34}, {"member": "e⁻ + Ti(SH) → Ti⁻ + SH", "ωB97M-V": 3.02, "PBE0-D3(BJ)": 3.12, "r²SCAN-D4": 3.07, "B2GP-PLYP-D3(BJ)": 3.15, "CCSD(T)": 3.09}, {"member": "e⁻ + Zr(SH) → Zr⁻ + SH", "note": "The doublet of Zr(SH) lies too close to its quartet to be sure of its spin. One determinant may give only part of the spin–orbit lowering of the free Zr⁻, so thresholds that produce it may be too high.", "ωB97M-V": 3.12, "PBE0-D3(BJ)": 3.25, "r²SCAN-D4": 3.21, "B2GP-PLYP-D3(BJ)": 3.26, "CCSD(T)": 3.0}, {"member": "e⁻ + V(SH) → V⁻ + SH", "ωB97M-V": 2.68, "PBE0-D3(BJ)": 2.83, "r²SCAN-D4": 2.91, "B2GP-PLYP-D3(BJ)": 2.65, "CCSD(T)": 2.67}, {"member": "e⁻ + Nb(SH) → Nb⁻ + SH", "note": "One determinant may give only part of the spin–orbit lowering of the free Nb⁻, so thresholds that produce it may be too high.", "ωB97M-V": 2.81, "PBE0-D3(BJ)": 3.05, "r²SCAN-D4": 3.08, "B2GP-PLYP-D3(BJ)": 2.96, "CCSD(T)": 2.72}, {"member": "e⁻ + Ta(SH) → Ta⁻ + SH", "note": "The methods disagree on the spin of Ta(SH): the quintet is lower in PBE0-D3(BJ), by up to 0.05 eV. The relaxed Ta(SH) is taken as the triplet in every method. In the reference determinant of B2GP-PLYP-D3(BJ), Ta(SH) is a mixture of spins (⟨S²⟩ is 2.32, against 2.00 for a pure triplet), which makes B2GP-PLYP-D3(BJ) less sure. Its own record has more doubts.", "ωB97M-V": 3.41, "PBE0-D3(BJ)": 3.27, "r²SCAN-D4": 3.39, "B2GP-PLYP-D3(BJ)": 3.49, "CCSD(T)": 3.25}, {"member": "e⁻ + B(SH) → B⁻ + SH", "ωB97M-V": 3.86, "PBE0-D3(BJ)": 3.65, "r²SCAN-D4": 3.49, "B2GP-PLYP-D3(BJ)": 3.77, "CCSD(T)": 3.82}, {"member": "e⁻ + Al(SH) → Al⁻ + SH", "ωB97M-V": 3.66, "PBE0-D3(BJ)": 3.32, "r²SCAN-D4": 3.22, "B2GP-PLYP-D3(BJ)": 3.56, "CCSD(T)": 3.46}, {"member": "e⁻ + Ga(SH) → Ga⁻ + SH", "note": "One determinant may give only part of the spin–orbit lowering of the free Ga⁻, so thresholds that produce it may be too high.", "ωB97M-V": 3.36, "PBE0-D3(BJ)": 3.21, "r²SCAN-D4": 3.14, "B2GP-PLYP-D3(BJ)": 3.39, "CCSD(T)": 3.28}, {"member": "e⁻ + In(SH) → In⁻ + SH", "note": "One determinant may give only part of the spin–orbit lowering of the free In⁻, so thresholds that produce it may be too high.", "ωB97M-V": 2.95, "PBE0-D3(BJ)": 2.82, "r²SCAN-D4": 2.75, "B2GP-PLYP-D3(BJ)": 3.0, "CCSD(T)": 2.89}, {"member": "e⁻ + Ge(SH) → Ge⁻ + SH", "ωB97M-V": 2.15, "PBE0-D3(BJ)": 2.07, "r²SCAN-D4": 2.0, "B2GP-PLYP-D3(BJ)": 2.16, "CCSD(T)": 1.99}, {"member": "e⁻ + Sn(SH) → Sn⁻ + SH", "ωB97M-V": 1.86, "PBE0-D3(BJ)": 1.77, "r²SCAN-D4": 1.69, "B2GP-PLYP-D3(BJ)": 1.87, "CCSD(T)": 1.7}, {"member": "e⁻ + P(SH) → P⁻ + SH", "note": "The singlet of P(SH) lies too close to its triplet to be sure of its spin.", "ωB97M-V": 2.01, "PBE0-D3(BJ)": 2.1, "r²SCAN-D4": 2.08, "B2GP-PLYP-D3(BJ)": 2.0, "CCSD(T)": 1.91}, {"member": "e⁻ + As(SH) → As⁻ + SH", "ωB97M-V": 1.71, "PBE0-D3(BJ)": 1.8, "r²SCAN-D4": 1.76, "B2GP-PLYP-D3(BJ)": 1.73, "CCSD(T)": 1.63}, {"member": "e⁻ + Sb(SH) → Sb⁻ + SH", "ωB97M-V": 1.32, "PBE0-D3(BJ)": 1.39, "r²SCAN-D4": 1.36, "B2GP-PLYP-D3(BJ)": 1.37, "CCSD(T)": 1.25}, {"member": "e⁻ + Bi(SH) → Bi⁻ + SH", "ωB97M-V": 1.16, "PBE0-D3(BJ)": 1.24, "r²SCAN-D4": 1.19, "B2GP-PLYP-D3(BJ)": 1.22, "CCSD(T)": 1.09}, {"member": "e⁻ + Se(SH) → Se⁻ + SH", "ωB97M-V": 0.7, "PBE0-D3(BJ)": 0.84, "r²SCAN-D4": 0.8, "B2GP-PLYP-D3(BJ)": 0.7, "CCSD(T)": 0.64}, {"member": "e⁻ + Te(SH) → Te⁻ + SH", "ωB97M-V": 0.36, "PBE0-D3(BJ)": 0.48, "r²SCAN-D4": 0.43, "B2GP-PLYP-D3(BJ)": 0.39, "CCSD(T)": 0.32}], "agreement": {"margin": 0.05, "all methods": {"on_each_member's_sign": {"agree": 18, "disagree": 0}, "on_each_pair's_order": {"agree": 139, "disagree": 8, "too_close_to_tell": 6}}, "PBE0-D3(BJ) against ωB97M-V": {"on_each_member's_sign": {"agree": 18, "disagree": 0}, "on_each_pair's_order": {"agree": 144, "disagree": 2, "too_close_to_tell": 7}, "mean_difference": -0.00611, "mean_absolute_difference_as_percent_of_the_mean_size": 5.8, "mean_absolute_difference_in_changes_between_members_as_percent_of_their_mean_size": 14.7}, "r²SCAN-D4 against ωB97M-V": {"on_each_member's_sign": {"agree": 18, "disagree": 0}, "on_each_pair's_order": {"agree": 142, "disagree": 7, "too_close_to_tell": 4}, "mean_difference": -0.0439, "mean_absolute_difference_as_percent_of_the_mean_size": 6.4, "mean_absolute_difference_in_changes_between_members_as_percent_of_their_mean_size": 17.9}, "B2GP-PLYP-D3(BJ) against ωB97M-V": {"on_each_member's_sign": {"agree": 18, "disagree": 0}, "on_each_pair's_order": {"agree": 150, "disagree": 1, "too_close_to_tell": 2}, "mean_difference": 0.0317, "mean_absolute_difference_as_percent_of_the_mean_size": 2.4, "mean_absolute_difference_in_changes_between_members_as_percent_of_their_mean_size": 6.2}, "CCSD(T) against ωB97M-V": {"on_each_member's_sign": {"agree": 18, "disagree": 0}, "on_each_pair's_order": {"agree": 150, "disagree": 1, "too_close_to_tell": 2}, "mean_difference": -0.0928, "mean_absolute_difference_as_percent_of_the_mean_size": 4.1, "mean_absolute_difference_in_changes_between_members_as_percent_of_their_mean_size": 6.6}}}]}